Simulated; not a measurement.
{"formula": "C9H19NO7", "space_group": "P1", "property": "spin–orbit splittings at the band edges", "method": {"name": "r²SCAN with spin–orbit coupling", "program": "dft", "known_error": "In our tests on 11 semiconductors with no atom heavier than tellurium, r²SCAN's split-off energies were typically 5% under the measured ones (in Carrier and Wei, arXiv:cond-mat/0403409), while its gaps are usually too narrow, and its spin splittings have had only one test against measurement (Sakano et al., arXiv:1205.3005)."}, "notes": ["The bands, and so the gap, were made self-consistent with spin–orbit coupling, with no atom moved.", "Coordinates of k are in the reciprocal axes of the conventional cell.", "The remaining notes are on the crystal's structure and ground state.", "In a crystal of molecules, the gap in r²SCAN+rVV10 was typically 35 to 45% narrower than by G₀W₀ in our tests."], "structure": {"cell": {"a": 6.147, "b": 6.681, "c": 7.371, "alpha": 95.43, "beta": 100.37, "gamma": 107.84}, "sites": [["C", "1a", 0, 0, 0], ["C", "1a", 0.0012, 0.3307, 0.4866], ["C", "1a", 0.0071, 0.6296, 0.9623], ["C", "1a", 0.1598, 0.0926, 0.8749], ["C", "1a", 0.1781, 0.5099, 0.4262], ["C", "1a", 0.5808, 0.1468, 0.4765], ["C", "1a", 0.6958, 0.7172, 0.0812], ["C", "1a", 0.7084, 0.718, 0.7528], ["C", "1a", 0.751, 0.313, 0.3947], ["H", "1a", 0.0196, 0.3724, 0.6377], ["H", "1a", 0.1024, 0.0149, 0.1401], ["H", "1a", 0.069, 0.0609, 0.7282], ["H", "1a", 0.1163, 0.6691, 0.1027], ["H", "1a", 0.1174, 0.6653, 0.8617], ["H", "1a", 0.1833, 0.1649, 0.4041], ["H", "1a", 0.217, 0.2661, 0.9208], ["H", "1a", 0.2773, 0.821, 0.4318], ["H", "1a", 0.4399, 0.0691, 0.7979], ["H", "1a", 0.5673, 0.1579, 0.1482], ["H", "1a", 0.6056, 0.5491, 0.7254], ["H", "1a", 0.5748, 0.8066, 0.0595], ["H", "1a", 0.6047, 0.5464, 0.0571], ["H", "1a", 0.5966, 0.8168, 0.7423], ["H", "1a", 0.7262, 0.465, 0.4362], ["H", "1a", 0.8029, 0.7665, 0.2227], ["H", "1a", 0.8231, 0.7519, 0.6549], ["H", "1a", 0.8939, 0.4641, 0.9344], ["H", "1a", 0.8764, 0.086, 1.0075], ["O", "1a", 0.0374, 0.1355, 0.4459], ["O", "1a", 0.1567, 0.696, 0.4742], ["O", "1a", 0.3232, 0.4775, 0.3445], ["O", "1a", 0.3563, 0.0205, 0.8968], ["O", "1a", 0.4233, -0.0012, 0.3598], ["O", "1a", 0.6069, 0.1732, 0.6503], ["O", "1a", 0.7168, 0.2702, 0.1998], ["N", "1a", 0.8543, 0.7664, 0.9467]], "relaxed_in": "r²SCAN+rVV10", "starting_structure": "a measured one from the Crystallography Open Database"}, "values": {"r²SCAN_gap_without_the_coupling_eV": 5.26, "r²SCAN_gap_with_the_coupling_eV": 5.26, "valence_top_at": "zone-boundary point k = (0, 0.5, 0)", "conduction_bottom_at": "near k = (0, 0.08, −0.25)", "valence_spin_splitting_meV": 0, "valence_spin_splitting_coefficient_α_eV_Å": "under 0.05", "conduction_spin_splitting_meV": 0}, "ground_state": {"method": "r²SCAN+rVV10", "program": "dft", "energy_above_hull_meV_per_atom": 165, "magnetic_order": "none"}, "notes_on_the_results": {"notes": ["Without the coupling, neither edge is a threefold level that lies clear of the other bands, so no split-off energy is given.", "Spins at the valence edge: the band's two branches lie within 1 meV of each other. Near the zone-boundary point k = (0, 0.5, 0) they have no splitting that is linear in k, or one with a coefficient under 0.05 eV Å. The fit gives about 0.009, which is too small to be resolved here.", "Spins at the conduction edge: the band's two branches lie within 1 meV of each other. The edge is a valley away from the k-points at which time reversal makes them meet, so it has no linear coefficient."]}, "run_times": {"this_property": ["r²SCAN single point, 2 runs (36 atoms): 13 s (36 k-points) and 21 s (144 k-points) on 16 vCPUs (Intel Xeon).", "r²SCAN single point with band energies, 2 runs (36 atoms, 36 k-points): 8 s (bands at 53 k-points) and 16 s (bands at 154 k-points) on 16 vCPUs.", "r²SCAN+SOC single point with band energies (36 atoms, 36 k-points, with a search for the band edges over many further k-points): 2.0 min on 16 vCPUs (Intel Xeon).", "Together these used 48 vCPU-minutes."]}}